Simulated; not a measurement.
{"formula": "KAuO2", "space_group": "Cmcm", "property": "elastic stiffness", "method": {"name": "r²SCAN, from the stresses under strains of about 1% with the atoms relaxed, at 0 K", "program": "dft", "known_error": "In our tests of r²SCAN on semiconductors and insulators without moments, the bulk modulus was typically 6% from the measured one (167 crystals), and the shear modulus 4%, mostly too high (57)."}, "notes": ["The constants are the independent ones, in Voigt's notation, with x along a and y in the plane of a and b.", "The first three moduli are a polycrystal's, as Hill's means of Reuss's and Voigt's bounds, and they give the sound speeds and the Debye temperature. The hydrostatic bulk modulus is a single crystal's, in the limit of zero pressure. The minimum conductivity is Cahill's estimate of what vibrations alone would carry in the same solid fully disordered, at high temperature, and isn't the crystal's.", "An elastically stable crystal can still have unstable vibrations.", "The values leave out spin–orbit coupling.", "The remaining notes are on the crystal's structure and ground state.", "In our tests on compounds of Rh, Ir, Pd, Pt or Au with oxygen or a halogen, the gap in r²SCAN was typically 30 to 50% narrower than HSE06's, which may itself be too wide."], "caution": "Some of these results are doubtful; see the notes after them.", "values": {"bulk_modulus_GPa": 36.0, "shear_modulus_GPa": 16.8, "young_modulus_GPa": 43.6, "poisson_ratio": 0.3, "elastically_stable": true, "elastic_constants_GPa": {"C11": 20.0, "C12": 23.0, "C13": 16.3, "C22": 87.9, "C23": 39.7, "C33": 204, "C44": 23.6, "C55": 7.3, "C66": 7.1}, "density_g_per_cm3": 5.84, "hydrostatic_bulk_modulus_GPa": 19.7, "bulk_modulus_bounds_GPa": [19.7, 52.3], "shear_modulus_bounds_GPa": [10.5, 23.2], "universal_anisotropy_index": 7.7, "bulk_over_shear_modulus": 2.14, "young_moduli_along_x_y_z_GPa": [13.8, 59.2, 184], "linear_compressibilities_along_x_y_z_per_TPa": [52.3, -2.88, 1.28], "longitudinal_sound_speed_km_per_s": 3.16, "transverse_sound_speed_km_per_s": 1.7, "mean_sound_speed_km_per_s": 1.9, "debye_temperature_K": 211, "minimum_lattice_thermal_conductivity_W_per_m_K": 0.51}, "measured": ["Measured on KAuO2 (Pmmm): density 7.06 g/cm³ (X-ray powder diffraction)."], "structure": {"cell": {"a": 4.232, "b": 11.992, "c": 6.01}, "sites": [["K", "4c", 0, 0.2067, 0.25], ["Au", "4c", 0, 0.4972, 0.25], ["O", "8f", 0, 0.389, 0.5055]], "relaxed_in": "r²SCAN", "starting_structure": "a calculated one from the Materials Cloud three-dimensional crystals database, as copied in the data set Massive Atomic Diversity"}, "ground_state": {"method": "r²SCAN", "program": "dft", "energy_above_hull_meV_per_atom": 12, "magnetic_order": "none"}, "notes_on_the_results": {"notes": ["The crystal is so anisotropic that its polycrystal's moduli are only a rough guide.", "The remaining notes are on the crystal's structure and ground state.", "The crystal lies 12 meV per atom above another structure of this formula, one from our own calculations in space group Cmce.", "Another structure of this formula, a measured one (COD 1510202) in space group Pmmm, lies 6 meV per atom below the crystal."]}, "run_times": {"this_property": ["r²SCAN relaxation in a fixed cell for the elastic constants, 4 runs (8 atoms, 144 k-points): from 14 s to 29 s (both of those: 4 steps) on 4 vCPUs (Intel Xeon), summing to 79 s.", "r²SCAN relaxation in a fixed cell for the elastic constants, 3 runs (8 atoms, 144 k-points, 4 steps): 8 to 10 s each on 16 vCPUs (AMD EPYC), summing to 27 s.", "Together these used 12 vCPU-minutes."]}}